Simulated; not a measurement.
{"formula": "La5Pb3C", "space_group": "P6_3/mcm", "property": "magnetic ground state among collinear orders", "method": {"name": "r²SCAN", "program": "dft", "known_error": "On metals with no moment on V to Ni or in an f shell in our tests, it told rightly whether a magnet has a net moment or is an antiferromagnet in 4 of 7, gave moments to 7 of 18 that have no magnetic order, and made weak magnets' moments several times too large. Its competing phases and elements may have used one too. Put on one zero, their energies agreed within 0.13 meV per atom in nine of ten, but about one magnetic run in fifty ended in another state."}, "notes": ["The moments are spins alone, and a site's is that within a sphere whose radius is about 0.4 of its atom's shortest bond.", "A label such as La1 counts that element's sites, in the structure's order.", "The values with spin–orbit coupling rest on a further run, with no atom moved and the spins started along c. All the others leave it out."], "caution": "Some of these results are doubtful; see the notes after them.", "structure": {"cell": {"a": 9.601, "c": 7.026}, "sites": [["La", "4d", "1/3", "2/3", 0], ["La", "6g", 0.2109, 0, 0.25], ["Pb", "6g", 0.5869, 0, 0.25], ["C", "2b", 0, 0, 0]], "relaxed_in": "r²SCAN", "starting_structure": "a calculated one from the Materials Project"}, "values": {"magnetic_order": "ferromagnetic", "kind_of_order_is_decided_in_this_method": false, "net_moment_μB_per_formula_unit": 1.1, "magnetisation_T": 0.046, "site_moments_μB": {"La1": 0.13, "Pb": 0.05, "C": 0.06}, "spin_polarisation_at_fermi_level_percent": -46, "with_spin_orbit": {"net_spin_moment_μB_per_formula_unit": 0.84}, "without_it_on_the_same_k_points": {"net_spin_moment_μB_per_formula_unit": 1.14}, "list_of_orders": [{"order": "parallel spins", "energy_meV_per_magnetic_atom": 0}, {"order": "no moments", "energy_meV_per_magnetic_atom": 14.3}]}, "ground_state": {"method": "r²SCAN", "program": "dft", "energy_above_hull_meV_per_atom": 37}, "notes_on_the_results": {"notes": ["By their coarse meshes of k-points, the list's energies can be several meV off.", "The polarisation is averaged over about 0.1 eV, and is negative since it favours the minority spin.", "The magnetic order is undecided, since a rougher run with opposed spins, which are slight within the atomic spheres, ended near or below parallel spins and wasn't followed up. The values are for the lowest of the other states. DFT often gives a metal weak moments that the real one lacks, so this one's may not be real.", "No state is clearly lower than this one, of those found from seven collinear starts. The list's distances and energies, per magnetic atom, are from rougher runs with fewer k-points, on the structure relaxed from parallel spins. With the two compared states relaxed and with the full k-points, the best other state lies 11.1 meV per magnetic atom higher. Most of the moment lies outside the spheres of the atoms that count as magnetic, so these energies aren't couplings between those atoms' spins. One rougher run, whose opposed spins are slight within the atomic spheres, ended 3.8 meV per magnetic atom above parallel spins, and isn't counted among the other states. So their lead may be smaller. The atoms that count as magnetic here are 2/5 of the La.", "Spin–orbit coupling takes the ground state's density of states at the Fermi level from 0.74 to 0.90 per eV per atom. So large a change may come from a sharp peak, and is then unreliable."]}}